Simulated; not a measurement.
{"formula": "CaLaCo4Si2", "space_group": "P-6m2", "property": "magnetic ground state among collinear orders", "method": {"name": "r²SCAN", "program": "dft", "known_error": "On metals of V to Ni other than oxides and halides in our tests, it told rightly whether a magnet has a net moment or is an antiferromagnet in 82 of 96, made strong magnets' net moments 14% too large on average, and gave moments to 13 of 22 that have no magnetic order. Its competing phases and elements may have used any of our builds. Put on one zero, their energies agreed within 0.13 meV per atom in nine of ten, but about one magnetic run in fifty ended in another state."}, "notes": ["The moments are spins alone, and a site's is that within a sphere whose radius is about 0.4 of its atom's shortest bond.", "A label such as Co1 counts that element's sites, in the structure's order.", "r²SCAN puts the magnetic metals Cr, Fe and Co too low in energy beside many of their compounds, so one that has been made can seem unstable, most of all where that element is among its competing phases.", "Plain r²SCAN's moments in the antiferromagnetic metals that we tested were about right where the measured ones are large, but 1 to 2 μB too high where those are about 2 μB or less. Plain r²SCAN also gives moments, small or large, to many metals that have no magnetic order."], "caution": "Some of these results are doubtful; see the notes after them.", "values": {"magnetic_order": "antiferromagnetic", "kind_of_order_is_decided_in_this_method": false, "net_moment_μB_per_formula_unit": 0.0, "site_moments_μB": {"Co1": [1.61, -1.61], "Co2": [1.66, -1.66]}, "list_of_orders": [{"order": "the ground state's order (spins opposed in none of the Co1–Co2 pairs at 2.38 Å, all of the Co2–Co2 pairs at 4.63 Å and none of the Co1–Co1 pairs at 4.84 Å)", "energy_meV_per_magnetic_atom": -2.3}, {"order": "parallel spins", "energy_meV_per_magnetic_atom": 0}, {"order": "spins opposed in none of the Co1–Co2 pairs at 2.38 Å, all of the Co2–Co2 pairs at 4.63 Å and all of the Co1–Co1 pairs at 4.84 Å", "energy_meV_per_magnetic_atom": 3.5}, {"order": "spins opposed in all of the Co1–Co2 pairs at 2.38 Å, none of the Co2–Co2 pairs at 4.63 Å and none of the Co1–Co1 pairs at 4.84 Å (0.3 μB on Co)", "energy_meV_per_magnetic_atom": 268}]}, "structure": {"cell": {"a": 4.046, "c": 10.33}, "sites": [["Ca", "1a", 0, 0, 0], ["La", "1d", "1/3", "2/3", 0.5], ["Co", "2g", 0, 0, 0.2653], ["Co", "2h", "1/3", "2/3", 0.2239], ["Si", "2i", "2/3", "1/3", 0.2543]], "relaxed_in": "r²SCAN", "starting_structure": "a calculated one from the Open Quantum Materials Database"}, "ground_state": {"method": "r²SCAN", "program": "dft", "energy_above_hull_meV_per_atom": 82}, "notes_on_the_results": {"notes": ["By their coarse meshes of k-points, the list's energies can be several meV off.", "The magnetic order is undecided, since the lowest states are too close to rank with confidence. One of them has a net moment of 6.2 μB per formula unit, and the values are for another. Spins are parallel out to 4.05 Å, and opposed in all of the Co2–Co2 pairs at 4.63 Å and in none of the Co1–Co2 pairs at 4.69 Å. The spins form (001) layers 5.0 to 5.3 Å apart, two up and two down.", "This is the lowest state found from 19 collinear starts. The list's distances and energies, per Co, are from rougher runs with fewer k-points, on the structure relaxed from parallel spins. With the two compared states relaxed and with the full k-points, this state lies 3.3 meV per Co below parallel spins. The list leaves out further states, from +4.4 up."]}}